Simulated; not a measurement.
{"formula": "YMgAl", "space_group": "P-62m", "property": "electron–phonon coupling and superconductivity", "method": {"name": "Harmonic phonons and their coupling to the electrons by linear response in r²SCAN, without spin–orbit coupling, and then the isotropic Eliashberg equations, with an assumed μ* of 0.13, the conventional value (arXiv:cond-mat/9604124), which we take at the phonons' root mean square energy", "program": "dft", "known_error": "In our tests on 39 superconductors it gave 0.3 to 5.5 times the measured transition temperature, and typically 1.3 times, on 20 its λ was typically 1.5 times the value inferred from experiment, and a few metals that hardly superconduct, or don't, got transitions of up to 12 K."}, "notes": ["The mesh of phonons stands for a supercell 14 Å wide. The electrons' smearing of 0.4 eV, with which the phonons were calculated, can hide a weak charge-density wave. For the sums over the Fermi surface, the phonons and their coupling were interpolated onto a much denser mesh.", "A transition temperature of zero means that none was found down to 0.1 K."], "caution": "Some of these results are doubtful; see the notes after them.", "structure": {"cell": {"a": 7.361, "c": 4.551}, "sites": [["Y", "3f", 0.4332, 0, 0], ["Mg", "3g", 0.7591, 0, 0.5], ["Al", "1a", 0, 0, 0], ["Al", "2d", "1/3", "2/3", 0.5]], "relaxed_in": "r²SCAN", "starting_structure": "a calculated one from the Materials Project"}, "values": {"electron_phonon_coupling_lambda": 0.1, "lambda_by_the_element_that_moves": {"Y": 0.05, "Mg": 0.02, "Al": 0.03}, "three_lowest_branches_share_of_lambda_percent": 23, "most_strongly_coupled_share_of_the_zone_that_gives_half_of_lambda_percent": 17, "superconducting_temperature_K": 0.0, "superconducting_temperature_at_other_mu_star_K": {"0.10": 0, "0.16": 0}, "superconducting_temperature_anisotropic_K": 0.0, "sommerfeld_coefficient_with_phonon_enhancement_mJ_per_K2_per_mol_of_formula_units": 1.2, "states_of_both_spins_at_fermi_level_per_eV_per_atom": 0.16, "plasma_energy_eV": 1.8, "root_mean_square_fermi_speed_1e6_m_per_s": 0.44, "coupling_weighted_logarithmic_mean_phonon_energy_meV": 18, "coupling_weighted_root_mean_square_phonon_energy_meV": 22, "lambda_times_mean_square_phonon_energy_meV2": 49, "phonon_energy_below_which_half_of_lambda_lies_meV": 17, "highest_phonon_energy_meV": 41}, "ground_state": {"method": "r²SCAN", "program": "dft", "energy_above_hull_meV_per_atom": 0, "magnetic_order": "none"}, "notes_on_the_results": {"notes": ["With an eighth of the points on the mesh for the Fermi surface, λ comes out 5% lower. The density of states on the mesh for the Fermi surface is 3% above the converged one, so λ is probably about as much too high. The figure that is given for the states at the Fermi level is the converged one, and not the mesh's. The phonons' own mesh wasn't refined. At q = (0, 0, 0.5) and q = (0.5, 0, 0.5) in the reciprocal axes of the cell that is given, where a distortion would double the primitive cell, the phonons are merely interpolated, so an instability there could be missed.", "The remaining notes are on the crystal's structure and ground state.", "Learned potentials relaxed some other structures of this formula and put them higher, and DFT didn't calculate them, so one may still be lower."]}, "run_times": {"this_property": ["r²SCAN single point, 2 runs (9 atoms): 7 s (45 k-points) and 18 s (539 k-points) on 4 vCPUs (AMD EPYC).", "r²SCAN relaxation (9 atoms, 200 k-points, 2 steps): 14 s on 4 vCPUs (AMD EPYC).", "r²SCAN DFPT electron–phonon coupling with its ground state, Boltzmann resistivity and Eliashberg equations (9 atoms, 96 k-points, 12-point q-mesh, 2,592-point fine k- and q-mesh): 26 min on 16 vCPUs (AMD EPYC).", "Together these used 6.9 vCPU-hours."]}}